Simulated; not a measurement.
{"formula": "NpMo6Se8", "space_group": "R-3", "property": "orbital make-up of the electronic states", "method": {"name": "r²SCAN, with Löwdin's projections of the states", "program": "our DFT code", "known_error": "In our tests on 61 crystals, our DFT code and VASP agreed within 0.05 eV on a centre and 1 point on a share nine times in ten, but another choice of orbitals often changes a share by 10 to 60% of itself, and typically moves a centre by 0.1 eV, or by 0.3 for an early metal's d and 0.7 for a metal's p."}, "notes": ["Our DFT code projects the states on free atoms' orbitals, made orthogonal by Löwdin's method, and our own script averages over energy, so counts and shares are approximate.", "A shell's centre is the mean energy of the middle 80% of its filled states, over all its element's atoms, and its marks are the means around their 10% and 90% points. Its count includes its share of the bonds, so a formally empty shell has one too.", "Energies are from the Fermi level, and states are counted down to −12 eV, or −17 for Np 6d, Mo 4d and Se 4p. A shell may have gaps between its marks, so its centre is a mean and needn't be a level. Weight in a distant band can pull a mark far out, and the centre too.", "In reality the 5f states of Np are much changed by spin–orbit coupling and by correlation, which are left out, so their figures are only a rough guide.", "Densities of states are of both spins, and are converged to about 5%, except beside narrow peaks and in dips. Those at the Fermi level are averaged over about 0.1 eV, so beside a steep edge they take in its tail.", "The rest of the states lies in shells that aren't named, such as most elements' outer s, or in no orbital, as between the atoms. Most metals' empty p shells aren't projected on, so their neighbours' counts and shares take in part of that weight.", "The d shell of Np is wide enough to take in part of the neighbours' states, so its weight in the filled states and at the Fermi level can be too high.", "These states are calculated without spin–orbit coupling, which would split Se 4p.", "The remaining notes are on the crystal's structure and ground state.", "A partly filled 5f shell has several states in r²SCAN, and a calculation can end in one that is up to 0.1 eV per atom above the lowest, with another gap and another ranking of the magnetic orders. In our tests, r²SCAN's volumes for metals with moments on uranium, plutonium or americium ran from 6% too small to 15% too large.", "The ground state's moments on neptunium are the spins alone, without the orbital moments that spin–orbit coupling brings. The real moments on neptunium, and their order, may be quite different, and in many such metals they vanish.", "r²SCAN can give a metal moments that are too large, or that the real one lacks, and can choose the wrong order."], "caution": "The crystal's structure or ground state is in some doubt; see the notes after the results.", "structure": {"cell": {"a": 9.524, "c": 11.966}, "sites": [["Np", "3a", 0, 0, 0], ["Mo", "18f", 0.016, 0.1686, 0.4075], ["Se", "6c", 0, 0, 0.2406], ["Se", "18f", 0.0036, 0.6283, 0.7493]], "relaxed_in": "r²SCAN", "starting_structure": "a calculated one from the Materials Project"}, "values": {"filled_shells": {"Np 6d": {"electrons_per_atom": 1.8, "centre_eV": null, "lower_mark_eV": null, "upper_mark_eV": -1.1}, "Np 5f": {"electrons_per_atom": 4.2, "centre_eV": -0.97, "lower_mark_eV": -1.9, "upper_mark_eV": -0.7}, "Mo 4d": {"electrons_per_atom": 5.2, "centre_eV": -2.45, "lower_mark_eV": -6.0, "upper_mark_eV": -0.6}, "Se 4p": {"electrons_per_atom": 4.4, "centre_eV": -3.56, "lower_mark_eV": -5.5, "upper_mark_eV": -1.4}}, "states_at_the_fermi_level_per_eV_per_atom": 0.55, "mean_states_per_eV_per_atom_in_ranges_from_the_fermi_level": {"−1.5 to 0 eV": 0.9, "−0.3 to 0 eV": 0.5, "0 to 0.3 eV": 0.23, "0 to 1.5 eV": 0.24}, "shares_at_the_fermi_level_percent": {"Mo 4d": 63, "Se 4p": 28, "Np 5f": 3, "Np 6d": 2, "the rest": 4}, "states_at_the_fermi_level_per_eV_per_atom_of_its_element": {"Np 6d": 0.19, "Np 5f": 0.26, "Mo 4d": 0.87, "Se 4p": 0.29}}, "ground_state": {"method": "r²SCAN", "program": "our DFT code", "energy_above_hull_meV_per_atom": 0, "magnetic_order": "antiferromagnetic", "kind_of_order_is_decided_in_this_method": false}, "notes_on_the_results": {"notes": ["Part of Np 6d lies far down, among the s bands, which pull its lower mark down to −13.5 eV, and can pull its centre too, which comes out at −4.92 eV, so neither is given as a value.", "Within 1.5 eV of the Fermi level the density of states, per eV and atom and averaged over about 0.1 eV, is highest (1.61) at −0.95 eV. It stays above half of that from −1.48 to −0.58 eV. Unaveraged, it is under 0.002, as in a gap or a very light band, from about +0.19 to +1.09 eV.", "The remaining notes are on the crystal's structure and ground state.", "The magnetic order is undecided, since the states that were compared may fill their orbitals differently.", "The ground state's Fermi level lies about 0.2 eV below a gap of about 0.9 eV, with 2 holes between them for every 30 atoms. DFT can miss strong correlation in the 5f bands of neptunium, so the real states at the Fermi level may be quite different."]}, "run_times": {"this_property": ["Our DFT code, r²SCAN single point with density of states, with its SCF unconverged (30 atoms, 108 k-points, 500-point k-mesh for the density of states, spin-polarised): 14 min on 16 vCPUs (AMD EPYC).", "Our DFT code, r²SCAN single point with density of states (30 atoms, 108 k-points, 500-point k-mesh for the density of states, spin-polarised): 30 min on 32 vCPUs (AMD EPYC).", "Together these used 20 vCPU-hours."]}}